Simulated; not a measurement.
{"formula": "VPt3", "space_group": "I4/mmm", "property": "relaxed structure and ground state", "method": {"name": "BEEF-vdW", "program": "VASP 6.6.1", "in_general": "The crystal is relaxed with density functional theory in VASP, a plane-wave PAW code, using BEEF-vdW, a nonlocal van der Waals functional that was trained on molecules, solids and surfaces, with spin. DFT starts from a learned potential's guess (PET-MAD or PET-OMat) where that lies near the starting structure, and from the starting structure too where the guess goes far. A few collinear magnetic orders are tried wherever a moment survives, and the relaxation keeps the starting symmetry unless such an order lowers it. All this is at 0 K, for perfectly ordered crystals, without zero-point energy, spin–orbit coupling or a Hubbard U. VASP gives the energies, forces and stresses, and our own optimiser moves the atoms and the cell, with the stress corrected for the finite cutoff."}, "values": {"volume_Å3_per_atom": 15.24, "density_g_per_cm3": 17.33, "formation_energy_eV_per_atom": -0.427, "band_gap_eV": 0.0, "magnetic_order": "antiferromagnetic", "net_spin_moment_μB_per_formula_unit": 0.0, "largest_atomic_spin_moment_μB": 1.07}, "structure": {"cell": {"a": 3.908, "c": 7.982}, "sites": [["V", "2a", 0, 0, 0], ["Pt", "2b", 0, 0, 0.5], ["Pt", "4d", 0, 0.5, 0.25]], "relaxed_in": "BEEF-vdW", "starting_structure": "a measured one from the Crystallography Open Database", "before_relaxation": {"space_group": "I4/mmm", "cell": {"a": 3.861, "c": 7.824}, "sites": [["V", "2a", 0, 0, 0], ["Pt", "2b", 0, 0, 0.5], ["Pt", "4d", 0, 0.5, 0.25]]}}, "measured": ["Measured at an unlisted temperature: a = 3.861 Å and c = 7.824 Å (Dwight et al., Acta Crystallographica 14, 75, 1961; COD 2311011). The relaxed volume is 4.5% larger."], "notes_on_the_results": {"notes": ["Relaxed VPt₃: space group I4/mmm, 4 atoms in the primitive cell, 15.24 Å³ per atom, 17.33 g/cm³", "Neighbours: V has 12 Pt (4 at 2.76 and 8 at 2.79 Å) [cuboctahedron]. Pt1 has 4 V at 2.76 Å and 8 Pt at 2.79 Å [cuboctahedron]. Pt2 has 8 Pt (4 at 2.76 and 4 at 2.79 Å) and 4 V at 2.79 Å [cuboctahedron]. The shortest V–V distance is 3.91 Å.", "Formation energy: −0.427 eV per atom, from bcc V (space group Im-3m) and fcc Pt (space group Fm-3m, ferromagnetic in BEEF-vdW, unlike the real metal).", "Magnetism: antiferromagnetic, with no net moment. Spins are opposed in all of the V–V pairs at 3.91 Å and in half at 4.85 Å. The spins form alternating (110) layers, 2.8 Å apart. The moments within atomic spheres, whose radii are about 0.4 of each atom's shortest bond and so grow with it, are V ±1.07, Pt1 ±0.07 μB.", "This is the lowest state found from five collinear starts. On the structure relaxed from parallel spins, rougher runs with fewer k-points give the states these energies in meV per V, by the share of V–V pairs that are opposed: this order (all at 3.91 Å and half at 4.85 Å), −10.8; parallel, 0; none at 3.91 Å and all at 4.85 Å, +4.3; no moments, +32. With each relaxed and with the full k-points, this state lies 18.2 meV per V below parallel spins.", "Band gap (BEEF-vdW): none, so it is a metal. The density of states at the Fermi level, averaged over about 0.1 eV, is 0.82 per eV per atom."]}, "run_times": {"this_calculation": ["The learned potential PET-OMat, first guess at the structure, which DFT may not use (4 atoms): 9 s on 4 vCPUs (Intel Xeon).", "VASP, BEEF-vdW single point, 12 runs: from 34 s (4 atoms, 400 k-points, light settings) to 13 min (8 atoms, 1,000 k-points, spin-polarised) on 16 vCPUs, summing to 39 min.", "The learned potential PET-OMat, finite-difference Hessian to precondition DFT's relaxation, 4 runs: from 8 s to 11 s (both of those: 4 atoms) on 4 vCPUs (Intel Xeon), summing to 37 s.", "VASP, BEEF-vdW relaxation, 4 runs (spin-polarised): from 4.2 min (4 atoms, 400 k-points, 3 steps) to 40 min (8 atoms, 1,000 k-points, 3 steps) on 16 vCPUs, summing to 70 min.", "VASP, BEEF-vdW single point with band energies (8 atoms, 1,000 k-points, bands at 185 k-points, spin-polarised): 21 min on 16 vCPUs (Intel Xeon).", "Together these used 35 vCPU-hours."]}}